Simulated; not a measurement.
{"formula": "NaInSnF6", "space_group": "P4_2nm", "property": "spin–orbit splittings at the band edges", "method": {"name": "r²SCAN with spin–orbit coupling", "program": "dft", "known_error": "In our tests on 11 semiconductors with no atom heavier than tellurium, r²SCAN's split-off energies were typically 5% under the measured ones (in Carrier and Wei, arXiv:cond-mat/0403409), while its gaps are usually too narrow, and its spin splittings have had only one test against measurement (Sakano et al., arXiv:1205.3005)."}, "notes": ["The bands, and so the gap, were made self-consistent with spin–orbit coupling, with no atom moved.", "Coordinates of k are in the reciprocal axes of the conventional cell.", "The remaining notes are on the crystal's structure and ground state.", "The gap of a halide in r²SCAN is typically 25 to 35% too narrow, by our tests."], "values": {"r²SCAN_gap_without_the_coupling_eV": 3.98, "r²SCAN_gap_with_the_coupling_eV": 3.96, "valence_top_at": "near k = (0.29, 0.29, 0)", "conduction_bottom_at": "near k = (0.48, 0.04, 0.5)", "valence_spin_splitting_meV": 1, "conduction_spin_splitting_meV": 14}, "structure": {"cell": {"a": 5.143, "c": 10.865}, "sites": [["Na", "2a", 0, 0, 0], ["In", "2a", 0, 0, 0.3331], ["Sn", "2a", 0, 0, 0.6734], ["F", "4c", 0.1823, 0.1823, 0.1844], ["F", "4c", 0.1986, 0.1986, 0.4665], ["F", "4c", 0.2053, 0.2053, 0.8265]], "relaxed_in": "r²SCAN", "starting_structure": "a calculated one from the Alexandria database"}, "ground_state": {"method": "r²SCAN", "program": "dft", "energy_above_hull_meV_per_atom": 52, "magnetic_order": "none"}, "notes_on_the_results": {"notes": ["Without the coupling, neither edge is a threefold level that lies clear of the other bands, so no split-off energy is given.", "Spins at the valence edge: the band's two branches lie 1.2 meV apart. The edge is a valley away from the k-points at which time reversal makes them meet, so it has no linear coefficient.", "Spins at the conduction edge: the band's two branches lie 14 meV apart. The edge lies 0.057 Å⁻¹ from R, where time reversal makes them meet, and 3.7 meV lower than the band there. At R another level lies only 6.1 meV away, so no one linear coefficient describes it. In the directions that were tried, a step of 0.004 Å⁻¹ parts the two levels nearest the gap as an α of up to 0.27 eV Å would, which doesn't count."]}, "run_times": {"this_property": ["r²SCAN+SOC single point with band energies (18 atoms, 75 k-points, with a search for the band edges over many further k-points): 73 s on 16 vCPUs (Intel Xeon)."]}}